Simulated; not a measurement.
{"formula": "La3BiSn4O14", "space_group": "R-3m", "property": "large polarons", "method": {"name": "r²SCAN, by Fröhlich's model and Feynman's solution of it, from the band masses, the Born charges and the vibrations at Γ", "program": "dft", "known_error": "In our tests on six simple semiconductors and halides, the electrons' coupling lay within 20% of the value that follows from measurements in five (listed by Devreese, arXiv:cond-mat/0004497) and was half of it in CuCl (whose measured phonon we took from memory), and holes, edges of d or f bands and compounds of Pb, Bi or Po weren't tested."}, "notes": ["Spin–orbit coupling is left out. Where an edge is made of the levels of Bi or Sn, other than s levels, it can change that carrier's mass severalfold, and the other values change with the mass.", "Masses are in electron masses, at the polar phonons' energy from each band edge, and α is the Fröhlich coupling. The model leaves out short-range forces, which can trap a carrier whatever its α.", "Here k is in the reciprocal vectors of the cell that is given."], "caution": "Some of these results are doubtful; see the notes after them.", "values": {"electron_frohlich_coupling": null, "electron_polaron_binding_meV": null, "electron_polaron_mass_m_e": null, "hole_frohlich_coupling": null, "hole_polaron_binding_meV": null, "hole_polaron_mass_m_e": null, "mean_longitudinal_polar_phonon_meV": null}, "structure": {"cell": {"a": 7.58, "c": 18.472}, "sites": [["La", "9d", 0.5, 0, 0.5], ["Bi", "3a", 0, 0, 0], ["Sn", "3b", 0, 0, 0.5], ["Sn", "9e", 0.5, 0, 0], ["O", "6c", 0, 0, 0.1237], ["O", "18h", 0.1369, 0.8631, 0.4435], ["O", "18h", 0.1366, 0.8634, 0.6931]], "relaxed_in": "r²SCAN", "starting_structure": "a guess, made by putting other elements into another crystal's structure, and relaxing or resizing it with learned potentials"}, "ground_state": {"method": "r²SCAN", "program": "dft", "energy_above_hull_meV_per_atom": 2, "magnetic_order": "none"}, "notes_on_the_results": {"notes": ["A vibration at Γ is imaginary, at 66i cm⁻¹, so the crystal would distort. That vibration's kinetic energy is 66% Bi, 14% O and 11% La.", "ε∞ is 4.49. What follows is for the undistorted crystal, and leaves out any vibration that stays imaginary with the long wave's own field. By the others, 1/ε∞ − 1/ε₀, as a mean over directions, is 0.177. The longitudinal polar modes that screen most lie between 30 and 81 meV. Of all this, only ε∞ counts as a value.", "Electrons, at Γ: the conductivity mass is 0.54, and α uses ⟨√m⟩² = 0.55. Summed over the polar modes, α is 2.07, and with a mean phonon of 58 meV the length √(ħ/2mω) is 10.9 Å. The polaron is bound by 124 meV, and its mass is 0.81. None of these numbers for the electrons counts as a value, since the crystal would distort.", "Holes, at Γ: the conductivity mass is 1.6, and α uses ⟨√m⟩² = 1.6, over 2 bands. Summed over the polar modes, α is 3.50, and with a mean phonon of 58 meV the length √(ħ/2mω) is 6.4 Å. The polaron is bound by 214 meV, and its mass is 3.6. The bands' mixing, which is left out, would make the polaron heavier. By direction and band, the masses run from about 0.62 to 3.2 or more, so one mass stands for them only roughly. None of these numbers for the holes counts as a value, since the crystal would distort, and since in r²SCAN another valley at a point near k = (0.24, 0.5, 0.52), or a flat stretch of the band, lies within 0.05 eV of their edge, and the model leaves that out.", "The remaining notes are on the crystal's structure and ground state.", "Without spin–orbit coupling, a wide gap in r²SCAN of an oxide of Bi is typically within about 10% of the measured edge of absorption."]}, "run_times": {"this_property": ["r²SCAN DFPT Γ-point phonons, permittivity and Born charges with their ground state (22 atoms, 3×3×3 k-mesh, further k-points of its own for the field's response): 36 s on 16 vCPUs (AMD EPYC).", "r²SCAN single point with band energies (22 atoms, 3×3×3 k-mesh, bands at 56 k-points): 9 s on 16 vCPUs (AMD EPYC).", "r²SCAN single point with band energies (22 atoms, 3×3×3 k-mesh, bands at 15 k-points): 11 s on 4 vCPUs (Intel Xeon).", "Together these used 13 vCPU-minutes."]}}